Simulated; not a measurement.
{"formula": "LiPtInO4", "space_group": "Imma", "property": "relaxed structure and formation energy", "method": {"name": "r²SCAN", "program": "our DFT code", "known_error": "On oxides and halides in our tests, it missed measured formation enthalpies by 0.07 eV per atom and volumes by 1% on average. Its competing phases and elements may have used any of our builds. Put on one zero, their energies agreed within 0.13 meV per atom in nine of ten, but about one magnetic run in fifty ended in another state."}, "notes": ["A learned potential took the relaxation's first steps, and DFT finished it. No distortion of lower symmetry was looked for, except any that an order of spins or orbitals brings, so the crystal may be unstable against one.", "The values with spin–orbit coupling rest on a further run, with no atom moved. All the others leave it out. In our tests on six compounds, our DFT code and VASP differed by 0.01 eV per atom on average in the coupling's effect on the formation energy.", "The hull is built from a list of measured and predicted phases of these elements, in the same method. Most of those were relaxed by a learned potential and then loosely by DFT, which in a few left the potential's cell as it was.", "In our tests the cohesive energies of 22 transition metals missed by 0.4 eV per atom on average, and a compound carries its elements' errors in proportion.", "A label such as O1 counts that element's sites, in the structure's order.", "The formation energy is relative to bcc Li, fcc Pt, tetragonal In and O₂ molecules.", "Our list of phases has no other structure of this formula, so none was compared.", "The gap of an oxide of Zn, Cd, In or tetravalent Sn in r²SCAN is often half the real one."], "structure": {"cell": {"a": 6.157, "b": 6.366, "c": 8.849}, "sites": [["Li", "4e", 0, 0.25, 0.5984], ["Pt", "4c", 0.25, 0.25, 0.25], ["In", "4a", 0, 0, 0], ["O", "8h", 0, 0.04, 0.2475], ["O", "8i", 0.2357, 0.25, 0.0203]], "relaxed_in": "r²SCAN", "before_relaxation": {"source": "a calculated one from the Alexandria database", "space_group": "Imma", "cell": {"a": 6.259, "b": 6.435, "c": 8.987}, "sites": [["Li", "4e", 0, 0.25, 0.5977], ["Pt", "4c", 0.25, 0.25, 0.25], ["In", "4a", 0, 0, 0], ["O", "8h", 0, 0.0402, 0.2475], ["O", "8i", 0.2356, 0.25, 0.021]]}}, "values": {"formation_energy_eV_per_atom": -1.433, "energy_above_hull_meV_per_atom": 47, "cohesive_energy_eV_per_atom": 4.44, "band_gap_eV": 2.06, "gap_is_direct": true, "least_direct_gap_eV": 2.06, "density_g_per_cm3": 7.29, "volume_Å3_per_atom": 12.39, "magnetic_order": "none", "formation_energy_with_spin_orbit_eV_per_atom": -1.445, "band_gap_with_spin_orbit_eV": 2.05, "least_direct_gap_with_spin_orbit_eV": 2.05, "dimensions_of_bonding": 3, "is_polar": false, "nearest_neighbours_Å": {"Li–O": 1.94, "Pt–O": 2.03, "In–O": 2.16}, "neighbours": {"Li": "4 O (2 at 1.94 and 2 at 2.30 Å, the nearest two 114° apart) [LiO₄ tetrahedron, uneven bonds, angles 107 to 114°]", "Pt": "6 O (2 at 2.03 and 4 at 2.04 Å) [PtO₆ octahedron, angles 82 to 98°]", "In": "6 O (4 at 2.16 and 2 at 2.21 Å) [InO₆ octahedron, angles 80 to 100°]", "O1": "2 Pt at 2.04 Å, 1 In at 2.21 Å and 1 Li at 2.30 Å", "O2": "1 Li at 1.94 Å, 1 Pt at 2.03 Å and 2 In at 2.16 Å"}, "shortest_distances_of_other_pairs_Å": {"Pt–Pt": 3.08, "Pt–In": 3.13, "In–In": 3.18, "Li–Pt": 3.45, "Li–In": 3.57, "Li–Li": 3.63}, "lowest_mixture_of_other_formulas": [{"formula": "Li2PtO3", "space_group": "C2", "share_of_atoms": 0.429, "formation_energy_eV_per_atom": -1.495, "structure_is_from": "the Materials Project"}, {"formula": "Pt2In2O7", "space_group": "Fd-3m", "share_of_atoms": 0.393, "formation_energy_eV_per_atom": -1.295, "structure_is_from": "the Materials Project"}, {"formula": "In2O3", "space_group": "Ia-3", "share_of_atoms": 0.179, "formation_energy_eV_per_atom": -1.851, "structure_is_from": "the Materials Project"}], "energy_above_that_mixture_meV_per_atom": 47}, "notes_on_the_results": {"notes": ["Through its 4 O, Li shares corners with 6 Pt and 6 In. Through its 6 O, Pt shares edges with 2 Pt and 4 In, and corners with 6 Li. Through its 6 O, In shares edges with 4 Pt and 2 In, and corners with 6 Li.", "No moments survive from a start with parallel spins.", "The band gap is direct, at the zone-boundary point k = (0, 0, 1). Here k is in the reciprocal axes of the conventional cell."]}, "run_times": {"relaxation_and_ground_state": ["The learned potential PET-MAD, first guess at the structure, which DFT may not use (14 atoms): 8 s on 4 vCPUs (AMD EPYC).", "Our DFT code, r²SCAN single point, 3 runs (14 atoms): from 5 s (45 k-points) to 11 s (4×4×4 k-mesh, spin-polarised) on 4 vCPUs, summing to 25 s.", "Our DFT code, r²SCAN relaxation (14 atoms, 4×4×4 k-mesh, 6 steps): 9 s on 4 vCPUs (AMD EPYC).", "Our DFT code, r²SCAN single point with band energies, 2 runs (14 atoms, 4×4×4 k-mesh): 4 s (bands at 4 k-points) and 10 s (bands at 76 k-points) on 4 vCPUs (AMD EPYC).", "Our DFT code, r²SCAN+SOC single point with band energies (14 atoms, 45 k-points, bands at 9 k-points): 4 s on 16 vCPUs (AMD EPYC).", "Together these used 4.8 vCPU-minutes."]}}